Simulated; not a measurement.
{"formula": "CoIr", "space_group": "I4_1/amd", "property": "Bader charges", "method": {"name": "r²SCAN, with Bader's analysis of the density", "program": "our DFT code", "known_error": "In our tests on over 100 crystals, our DFT code's and VASP's mean charges of an element differed by 0.01 e in the median, and by about 0.3 e at most, in perchlorates, where our DFT code's match a calculation with all the electrons."}, "notes": ["A Bader charge is not an oxidation state: in a salt it's usually smaller, and in an alloy it also counts how the atoms share the space.", "Our own script averages the atoms' charges, and gives any maximum of the density on a bond between two like atoms of a non-metal or metalloid to those atoms.", "Electrons between the atoms, as in an electride, count as an atom's unless the density has a maximum there.", "The values leave out spin–orbit coupling.", "The remaining notes are on the crystal's structure and ground state.", "r²SCAN puts the magnetic metals Cr, Fe and Co too low in energy beside many of their compounds, so one that has been made can seem unstable, most of all where that element is among its competing phases.", "A non-collinear magnetic order, of which none was calculated, may be lower.", "r²SCAN can give a metal moments that are too large, or that the real one lacks, and can choose the wrong order."], "caution": "The crystal's structure or ground state is in some doubt; see the notes after the results.", "structure": {"origin_choice": 2, "cell": {"a": 3.7, "c": 7.379}, "sites": [["Co", "4a", 0, 0.75, 0.125], ["Ir", "4b", 0, 0.25, 0.375]], "relaxed_in": "r²SCAN", "starting_structure": "a calculated one from the Alexandria database"}, "values": {"mean_charges_e": {"Co": 0.41, "Ir": -0.41}, "mean_basin_volumes_Å3": {"Co": 9.7, "Ir": 15.6}}, "ground_state": {"method": "r²SCAN", "program": "our DFT code", "energy_above_hull_meV_per_atom": 60, "magnetic_order": "ferromagnetic"}, "notes_on_the_results": {"notes": ["The remaining notes are on the crystal's structure and ground state.", "Another structure of this formula, one from the Materials Project in space group P-6m2, lies 49 meV per atom below the crystal."]}, "run_times": {"this_property": ["Our DFT code, r²SCAN single point with Bader charges (4 atoms, 4,800 k-points, spin-polarised): 92 s on 4 vCPUs (AMD EPYC)."]}}